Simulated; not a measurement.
{"formula": "Ba2Ir2Zn3Ga", "space_group": "Cm", "property": "plasma frequency and Fermi velocity", "method": {"name": "r²SCAN", "program": "Our DFT code and BoltzTraP2 26.3.1", "known_error": "In our tests on 28 metals, its plasma frequencies missed the measured ones by 13% in the median and were mostly too high, most of all in the magnets Fe and FeSn, at 1.7 and 2.6 times the measured."}, "notes": ["BoltzTraP2 interpolated the bands from 814 irreducible k-points. The sums over the Fermi surface are at 300 K, without spin–orbit coupling. The plasma frequency is Drude's, unscreened. All electrons are taken to have one mean free path λ, which isn't calculated. Correlations that make electrons heavier are left out."], "structure": {"cell": {"a": 11.728, "b": 4.219, "c": 7.432, "beta": 90.18}, "sites": [["Ba", "2a", 0, 0, 0], ["Ba", "2a", 0.1002, 0, 0.5045], ["Ir", "2a", 0.2636, 0, 0.9961], ["Ir", "2a", 0.833, 0, 0.5079], ["Zn", "2a", 0.3592, 0, 0.3149], ["Zn", "2a", 0.3679, 0, 0.6889], ["Zn", "2a", 0.7434, 0, 0.1929], ["Ga", "2a", 0.7323, 0, 0.8137]], "relaxed_in": "r²SCAN", "starting_structure": "a calculated one from the Open Quantum Materials Database"}, "values": {"plasma_frequency_eV": 3.56, "rms_fermi_velocity_1e5_m_per_s": 4.4, "resistivity_times_mean_free_path_1e-16_ohm_m2": 18.5, "lowest_plasma_frequency_eV": 2.52, "highest_plasma_frequency_eV": 4.19, "resistivity_times_mean_free_path_along_best_axis_1e-16_ohm_m2": 13.2, "resistivity_times_mean_free_path_along_worst_axis_1e-16_ohm_m2": 32.9}, "ground_state": {"method": "r²SCAN", "program": "our DFT code", "energy_above_hull_meV_per_atom": 62, "magnetic_order": "none"}, "repeats": [{"of": "a sum over the Fermi surface", "report": ["Fermi surface at 300 K, on the structure that our DFT code relaxed, by BoltzTraP2 on VASP's bands in r²SCAN without spin–orbit coupling.", "The plasma frequency is 4.18 eV along b, 3.77 at 4° from the normal to the ab plane and 2.52 at 4° from a, with a root mean square of 3.56. The root-mean-square velocity is 4.39 × 10⁵ m/s. On its own k-mesh and at 300 K, this sum has 0.58 states per eV and atom at the Fermi level.", "With one mean free path for all electrons, the resistivity times that path is 13.2 × 10⁻¹⁶ Ω m² along b, 18.0 at 4° from the normal to the ab plane and 32.9 at 4° from a, with a harmonic mean of 18.5.", "Each run chooses its own uniform k-mesh, which here has 3,072 points, so part of any difference from another run may be the mesh's."], "run_times": {"this_calculation": ["BoltzTraP2, band interpolation and Boltzmann transport, 3 runs (8 atoms, 5 bands): from 4 s (112 irreducible k-points) to 5 s (814 irreducible k-points) on 4 vCPUs (Intel Xeon), summing to 14 s."]}}], "notes_on_the_results": {"notes": ["The plasma frequency is 4.19 eV along b, 3.77 at 4° from the normal to the ab plane and 2.52 at 4° from a, with a root mean square of 3.56. On their own k-mesh, these sums have 0.58 states per eV and atom at the Fermi level.", "The resistivity times λ is 13.2 × 10⁻¹⁶ Ω m² along b, 18.0 at 4° from the normal to the ab plane and 32.9 at 4° from a, with a harmonic mean of 18.5."]}, "run_times": {"this_property": ["Our DFT code, r²SCAN single point with band energies, 5 runs (8 atoms, 240 k-points): from 11 s (bands at 314 k-points) to 44 s (bands at 320 k-points) on 16 vCPUs, summing to 1.9 min.", "BoltzTraP2, band interpolation and Boltzmann transport, 3 runs (8 atoms, 5 bands): from 4 s (112 irreducible k-points) to 6 s (814 irreducible k-points) on 4 vCPUs (Intel Xeon), summing to 15 s.", "Together these used 31 vCPU-minutes."]}}